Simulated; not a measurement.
{"formula": "LiSrN", "space_group": "Pnma", "property": "Bader charges", "method": {"name": "r²SCAN, with Bader's analysis of the density", "program": "our DFT code", "known_error": "In our tests on over 100 crystals, our DFT code's and VASP's mean charges of an element differed by 0.01 e in the median, and by about 0.3 e at most, in perchlorates, where our DFT code's match a calculation with all the electrons."}, "notes": ["A Bader charge is not an oxidation state: in a salt it's usually smaller, and in an alloy it also counts how the atoms share the space.", "Our own script averages the atoms' charges, and gives any maximum of the density on a bond between two like atoms of a non-metal or metalloid to those atoms.", "The remaining notes are on the crystal's structure and ground state.", "The gap in r²SCAN is typically 20 to 30% too narrow, by our tests."], "structure": {"cell": {"a": 9.124, "b": 3.762, "c": 5.779}, "sites": [["Li", "4c", 0.0367, 0.25, 0.076], ["Sr", "4c", 0.1587, 0.25, 0.5218], ["N", "4c", 0.4155, 0.25, 0.7271]], "relaxed_in": "r²SCAN", "starting_structure": "a calculated one from the Alexandria database"}, "values": {"mean_charges_e": {"Li": 0.84, "Sr": 1.34, "N": -2.19}, "mean_basin_volumes_Å3": {"Li": 3.5, "Sr": 20.6, "N": 25.5}}, "ground_state": {"method": "r²SCAN", "program": "our DFT code", "energy_above_hull_meV_per_atom": 0, "magnetic_order": "none"}, "run_times": {"this_property": ["Our DFT code, r²SCAN single point with Bader charges (12 atoms, 210 k-points): 17 s on 4 vCPUs (Intel Xeon)."]}}